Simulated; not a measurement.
{"formula": "Ag5Au4Sn", "space_group": "C2/m", "property": "Bader charges", "method": {"name": "r²SCAN, with Bader's analysis of the density", "program": "our DFT code", "known_error": "In our tests on over 100 crystals, our DFT code's and VASP's mean charges of an element differed by 0.01 e in the median, and by about 0.3 e at most, in perchlorates, where our DFT code's match a calculation with all the electrons."}, "notes": ["Sites are numbered by element in the order of the structure's list, and are given only where an element's atoms differ by 0.05 e or more.", "A Bader charge is not an oxidation state: in a salt it's usually smaller, and in an alloy it also counts how the atoms share the space.", "Our own script averages the atoms' charges, and gives any maximum of the density on a bond between two like atoms of a non-metal or metalloid to those atoms.", "Electrons between the atoms, as in an electride, count as an atom's unless the density has a maximum there.", "The values leave out spin–orbit coupling."], "caution": "The crystal's structure or ground state is in some doubt; see the notes after the results.", "structure": {"cell": {"a": 15.239, "b": 3.015, "c": 8.153, "beta": 105.59}, "sites": [["Ag", "2a", 0, 0, 0], ["Ag", "4i", 0.2007, 0, 0.1011], ["Ag", "4i", 0.3975, 0, 0.7049], ["Au", "4i", 0.2018, 0, 0.6017], ["Au", "4i", 0.3986, 0, 0.1892], ["Sn", "2c", 0, 0, 0.5]], "relaxed_in": "r²SCAN", "starting_structure": "a calculated one from the Alexandria database"}, "values": {"mean_charges_e": {"Ag": 0.11, "Au": -0.27, "Sn": 0.51}, "charges_of_unlike_sites_e": {"Ag1": 0.13, "Ag2": 0.15, "Ag3": 0.07, "Au1": -0.22, "Au2": -0.32}, "mean_basin_volumes_Å3": {"Ag": 16.7, "Au": 19.5, "Sn": 18.7}}, "ground_state": {"method": "r²SCAN", "program": "our DFT code", "energy_above_hull_meV_per_atom": 66, "magnetic_order": "none"}, "notes_on_the_results": {"notes": ["The remaining notes are on the crystal's structure and ground state.", "Another structure of this formula, one from Alexandria in space group P-1, lies 36 meV per atom below the crystal."]}, "run_times": {"this_property": ["Our DFT code, r²SCAN single point with Bader charges (10 atoms, 480 k-points): 23 s on 16 vCPUs (Intel Xeon)."]}}